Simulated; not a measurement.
{"material": "amorphous Sc₀.₆Nb₀.₄O₁.₃₈N₀.₃₅ on GaN", "family": "amorphous insulators on GaN and silicon carbide", "design": {"channel": "GaN", "host": "Sc", "guest": "Nb", "share": 0.4, "nitrogen": 0.2}, "what": "one cell of amorphous Sc₀.₆Nb₀.₄O₁.₃₈N₀.₃₅", "formula": "Nb16Sc24N14O55", "method": "Quenched from the melt with the learned potential PET-MAD, which also gave the vibrations, and relaxed with its cell in r²SCAN (our DFT code). The gap with vibrations is from one snapshot, so its difference from the gap at rest is noisy. A gap is at Γ. It passes over one filled level for every 20 anions, and up to as many empty ones that are spread over fewer than ten atoms. The optical permittivity is from r²SCAN in VASP.", "check_against_measurements": {"summary": "Barriers for holes were compared with 18 photoemission values from three groups, mostly of simple oxides on GaN. A change of insulator within one group's values was 0.63 eV off, against 1.03 eV for predicting no change, but among the metal oxides alone it was hardly better than predicting no change. Barriers for electrons failed the same check (1.6 eV off, no better than no change), and oxynitrides, the interface's own dipole and the other properties are unchecked.", "properties": {"barrier for holes": {"bar": "missed, with an error in a change of 0.63 eV, where 0.5 was allowed and predicting no change gives 1.03", "least_change_taken_as_resolved": "0.65 eV"}}, "failed": {"barrier for electrons": "an error in a change of 1.63 eV, against a bar of 0.50 and 1.60 for predicting no change"}}, "known_limit": "Against 12 measured cases on GaN and SiC, ten of this method's conduction edges were within about 0.8 eV, as often high as low. MgO's was about 3 eV too low, and that of an oxide of Al and Ti 1.5 eV too high. So a change in the barrier for electrons between insulators was no better than predicting none.", "caveats": ["By our own rule, a cell is partly crystallised if its cations' strongest Bragg peak is over half a perfect crystal's. Glassy ones have 0.15 to 0.4 of it, and some lie between.", "The hybrid's gaps of these glasses can miss those of real films by about 2 eV either way. Silica's is 9.9 eV against a measured 8.9 (Afanas'ev and Stesmans, 2000), and MgO's barriers on GaN are 2.3 eV for holes and 0.1 for electrons, against a measured 1.2 and 2.8 (Supardan and colleagues, 2019)."], "quench_ps": 14.7, "partly_crystallised": false, "gap_ev": {"r2scan": 2.956, "hse06": 3.842, "dielectric_dependent_pbe0": 4.135, "dielectric_dependent_pbe0_with_vibrations": 3.91}, "cations": {"Nb": {"anions_around": 5.25, "median_bond_angstrom": 1.968}, "Sc": {"anions_around": 6.083, "median_bond_angstrom": 2.127}}, "largest_force_left_ev_angstrom": 0.044, "structure_from_learned_potential": {"lattice_angstrom": [[11.371, 0.0, 0.0], [0.0, 11.371, 0.0], [0.0, 0.0, 11.371]], "sites_fractional": [["Nb", 0.496, 0.3222, 0.9674], ["O", 0.3676, 0.3967, 0.9036], ["O", 0.0823, 0.0103, 0.5192], ["Sc", 0.3987, 0.0696, 0.9029], ["Sc", 0.2009, 0.3028, 0.9266], ["O", 0.8723, 0.8889, 0.6033], ["N", 0.313, 0.827, 0.2332], ["Sc", 0.8963, 0.2078, 0.0438], ["Sc", 0.8393, 0.9639, 0.1754], ["O", 0.1791, 0.0374, 0.2689], ["O", 0.0955, 0.3615, 0.8041], ["O", 0.8004, 0.3178, 0.3471], ["N", 0.6466, 0.5105, 0.2736], ["Sc", 0.4379, 0.7541, 0.5265], ["N", 0.5264, 0.404, 0.1093], ["Sc", 0.9105, 0.6923, 0.0044], ["O", 0.5642, 0.1646, 0.9035], ["Sc", 0.9743, 0.3759, 0.3626], ["O", 0.7111, 0.0256, 0.781], ["O", 0.2254, 0.5668, 0.7632], ["N", 0.8745, 0.4723, 0.7451], ["O", 0.8815, 0.1012, 0.4621], ["N", 0.0507, 0.7216, 0.8671], ["Sc", 0.1286, 0.5911, 0.4849], ["Sc", 0.1305, 0.4746, 0.1612], ["O", 0.9463, 0.5541, 0.4055], ["Nb", 0.9645, 0.7792, 0.7241], ["O", 0.2794, 0.9446, 0.8246], ["N", 0.4772, 0.6525, 0.9898], ["O", 0.767, 0.6644, 0.5514], ["N", 0.2587, 0.7526, 0.0064], ["Sc", 0.955, 0.297, 0.7279], ["Sc", 0.7301, 0.8343, 0.4641], ["Sc", 0.6394, 0.5848, 0.4449], ["Sc", 0.1147, 0.2043, 0.1806], ["Nb", 0.5745, 0.9477, 0.6977], ["Nb", 0.5935, 0.5874, 0.1268], ["O", 0.8365, 0.7848, 0.8308], ["O", 0.2448, 0.322, 0.1697], ["O", 0.7092, 0.4447, 0.5476], ["O", 0.0481, 0.1415, 0.7029], ["Nb", 0.9586, 0.702, 0.3101], ["O", 0.579, 0.7508, 0.4293], ["O", 0.1028, 0.734, 0.3883], ["Sc", 0.3161, 0.5747, 0.9183], ["Nb", 0.5543, 0.6864, 0.8359], ["O", 0.0746, 0.2078, 0.0121], ["O", 0.4352, 0.9424, 0.0294], ["O", 0.8025, 0.0589, 0.0236], ["Nb", 0.3128, 0.9575, 0.3375], ["Nb", 0.7046, 0.1974, 0.8057], ["O", 0.8154, 0.8308, 0.0669], ["Nb", 0.4089, 0.7973, 0.0894], ["O", 0.0884, 0.9228, 0.0273], ["N", 0.0229, 0.6687, 0.1597], ["Nb", 0.2293, 0.3102, 0.4547], ["O", 0.4575, 0.0669, 0.7102], ["O", 0.5992, 0.1962, 0.468], ["O", 0.1499, 0.4582, 0.3571], ["O", 0.8032, 0.7497, 0.3262], ["Sc", 0.0529, 0.532, 0.8248], ["Sc", 0.7549, 0.915, 0.9249], ["O", 0.9318, 0.3645, 0.5454], ["O", 0.0079, 0.3581, 0.1887], ["N", 0.4325, 0.0682, 0.3033], ["O", 0.2729, 0.1711, 0.8271], ["O", 0.5002, 0.79, 0.6893], ["Sc", 0.7867, 0.456, 0.9137], ["Nb", 0.9451, 0.0425, 0.6044], ["N", 0.8363, 0.2674, 0.8742], ["O", 0.7809, 0.3497, 0.0862], ["O", 0.3727, 0.3152, 0.3826], ["O", 0.1776, 0.4885, 0.9926], ["O", 0.6305, 0.2683, 0.6702], ["Sc", 0.4114, 0.2561, 0.2109], ["O", 0.0655, 0.9142, 0.7395], ["Nb", 0.162, 0.8482, 0.9029], ["Nb", 0.5951, 0.0869, 0.3408], ["O", 0.5405, 0.7319, 0.1878], ["Nb", 0.8706, 0.53, 0.5933], ["N", 0.6026, 0.2074, 0.2274], ["Nb", 0.3424, 0.5232, 0.646], ["O", 0.5002, 0.5669, 0.5536], ["O", 0.4272, 0.3708, 0.6443], ["N", 0.445, 0.5765, 0.7703], ["O", 0.3386, 0.8998, 0.4873], ["Sc", 0.1349, 0.8263, 0.1687], ["O", 0.6764, 0.5866, 0.8005], ["O", 0.2909, 0.6455, 0.5386], ["Sc", 0.4642, 0.2094, 0.5902], ["O", 0.623, 0.3745, 0.8628], ["O", 0.9844, 0.8882, 0.2676], ["O", 0.9476, 0.1173, 0.2043], ["N", 0.6165, 0.9617, 0.5463], ["Sc", 0.0188, 0.0455, 0.3555], ["O", 0.7271, 0.5983, 0.0364], ["N", 0.0066, 0.6397, 0.6334], ["Nb", 0.6926, 0.3527, 0.2226], ["O", 0.3949, 0.1989, 0.0389], ["O", 0.8301, 0.1739, 0.6617], ["Sc", 0.7609, 0.267, 0.5233], ["O", 0.2803, 0.1832, 0.559], ["O", 0.5999, 0.8517, 0.8707], ["O", 0.937, 0.527, 0.9616], ["Sc", 0.2096, 0.0693, 0.6987], ["O", 0.7134, 0.9736, 0.306], ["O", 0.0978, 0.2322, 0.3803], ["Sc", 0.5897, 0.4537, 0.6899], ["O", 0.2057, 0.4268, 0.5717]]}, "structure_after_r2scan": {"lattice_angstrom": [[11.468, 0.322, -0.082], [0.322, 11.159, 0.185], [-0.082, 0.185, 11.438]], "sites_fractional": [["Nb", 0.5135, 0.3243, 0.9648], ["O", 0.3832, 0.4046, 0.8989], ["O", 0.0746, 0.9818, 0.5173], ["Sc", 0.4358, 0.0641, 0.9119], ["Sc", 0.2155, 0.2951, 0.9486], ["O", 0.8584, 0.885, 0.5961], ["N", 0.311, 0.8174, 0.2392], ["Sc", 0.9043, 0.2042, 0.0405], ["Sc", 0.828, 0.9742, 0.1725], ["O", 0.1663, 0.0142, 0.2724], ["O", 0.1059, 0.3514, 0.8153], ["O", 0.8102, 0.3166, 0.349], ["N", 0.6546, 0.5098, 0.2698], ["Sc", 0.4446, 0.7447, 0.5421], ["N", 0.5397, 0.4121, 0.1003], ["Sc", 0.8882, 0.6967, 0.0011], ["O", 0.5872, 0.1566, 0.9016], ["Sc", 0.9796, 0.3754, 0.3664], ["O", 0.7244, 0.0188, 0.7698], ["O", 0.223, 0.5568, 0.7633], ["N", 0.8838, 0.4795, 0.7512], ["O", 0.8791, 0.1026, 0.4696], ["N", 0.0317, 0.7201, 0.8688], ["Sc", 0.1292, 0.5938, 0.4836], ["Sc", 0.0648, 0.4955, 0.1093], ["O", 0.9477, 0.5576, 0.4104], ["Nb", 0.9301, 0.7727, 0.7263], ["O", 0.2368, 0.9277, 0.8063], ["N", 0.4753, 0.6558, 0.9844], ["O", 0.7662, 0.6652, 0.557], ["N", 0.2465, 0.7494, 0.0115], ["Sc", 0.9732, 0.2917, 0.7289], ["Sc", 0.7237, 0.8409, 0.4644], ["Sc", 0.6486, 0.5919, 0.4369], ["Sc", 0.1161, 0.201, 0.1876], ["Nb", 0.5888, 0.9637, 0.6855], ["Nb", 0.5983, 0.585, 0.1218], ["O", 0.8033, 0.7741, 0.8375], ["O", 0.2529, 0.2873, 0.148], ["O", 0.7226, 0.4436, 0.5451], ["O", 0.0713, 0.1363, 0.6877], ["Nb", 0.9456, 0.7048, 0.3068], ["O", 0.5733, 0.7606, 0.4334], ["O", 0.1018, 0.7293, 0.3665], ["Sc", 0.3162, 0.5839, 0.9153], ["Nb", 0.5473, 0.7003, 0.8327], ["O", 0.0788, 0.2068, 0.0179], ["O", 0.4128, 0.945, 0.0425], ["O", 0.798, 0.0663, 0.0099], ["Nb", 0.3157, 0.9517, 0.3377], ["Nb", 0.7262, 0.1966, 0.8083], ["O", 0.7987, 0.8367, 0.0709], ["Nb", 0.3946, 0.7922, 0.092], ["O", 0.0663, 0.9187, 0.0366], ["N", 0.9991, 0.6688, 0.156], ["Nb", 0.2319, 0.3139, 0.4499], ["O", 0.4557, 0.0677, 0.7139], ["O", 0.5984, 0.2229, 0.4579], ["O", 0.1458, 0.4523, 0.3685], ["O", 0.7872, 0.736, 0.3352], ["Sc", 0.0587, 0.5262, 0.8285], ["Sc", 0.7316, 0.9227, 0.9282], ["O", 0.9453, 0.3636, 0.5514], ["O", 0.0062, 0.3559, 0.1946], ["N", 0.4312, 0.0676, 0.3056], ["O", 0.2928, 0.161, 0.8521], ["O", 0.5564, 0.7998, 0.6702], ["Sc", 0.7909, 0.4549, 0.9103], ["Nb", 0.9575, 0.0318, 0.6149], ["N", 0.8532, 0.2703, 0.8722], ["O", 0.784, 0.3447, 0.0846], ["O", 0.3678, 0.3199, 0.3716], ["O", 0.1819, 0.4883, 0.9853], ["O", 0.6424, 0.2603, 0.6679], ["Sc", 0.4155, 0.2482, 0.2081], ["O", 0.0007, 0.9226, 0.7577], ["Nb", 0.1365, 0.8464, 0.9087], ["Nb", 0.5925, 0.0854, 0.3532], ["O", 0.5324, 0.7251, 0.1861], ["Nb", 0.8786, 0.5302, 0.594], ["N", 0.6104, 0.2044, 0.2314], ["Nb", 0.34, 0.5252, 0.6504], ["O", 0.5141, 0.5651, 0.5531], ["O", 0.4403, 0.3776, 0.6567], ["N", 0.4208, 0.6376, 0.7536], ["O", 0.3421, 0.8963, 0.4885], ["Sc", 0.1291, 0.8298, 0.1853], ["O", 0.6584, 0.5804, 0.7971], ["O", 0.2937, 0.6419, 0.5312], ["Sc", 0.4784, 0.215, 0.5878], ["O", 0.64, 0.3659, 0.857], ["O", 0.9615, 0.8869, 0.275], ["O", 0.9392, 0.1152, 0.2028], ["N", 0.6126, 0.0007, 0.5306], ["Sc", 0.0055, 0.0424, 0.361], ["O", 0.7295, 0.6006, 0.0276], ["N", 0.0045, 0.6457, 0.6312], ["Nb", 0.7002, 0.3452, 0.223], ["O", 0.4295, 0.1981, 0.0377], ["O", 0.8472, 0.1731, 0.6711], ["Sc", 0.7678, 0.2581, 0.5213], ["O", 0.2993, 0.19, 0.5639], ["O", 0.5677, 0.8813, 0.8744], ["O", 0.9454, 0.516, 0.9777], ["Sc", 0.2411, 0.0851, 0.7094], ["O", 0.7126, 0.9698, 0.3113], ["O", 0.105, 0.2232, 0.3829], ["Sc", 0.6039, 0.4536, 0.678], ["O", 0.2165, 0.4284, 0.5742]]}, "run_times": ["r²SCAN and HSE06 on the channel's crystal in our DFT code (4 atoms): 11 s on 16 vCPUs (Intel Xeon).", "melt, quench and vibrations of the glass with PET-MAD, 6 runs (109 atoms): 1,746 to 2,359 s each on 4 vCPUs (AMD EPYC).", "r²SCAN relaxation of the glass in our DFT code, 6 runs (109 atoms): 210 to 830 s each on 16 vCPUs (Intel Xeon).", "levels of the glass in our DFT code, once with HSE06 and twice with dielectric-dependent PBE0, 6 runs (109 atoms): 312 to 743 s each on 16 vCPUs (Intel Xeon).", "melt and quench of the insulator on the channel with PET-MAD, 10 runs (285 atoms): 1,357 to 1,945 s each on 16 vCPUs (AMD EPYC).", "r²SCAN relaxation of the stack in our DFT code, 10 runs (375 atoms): 608 to 1,075 s each on 16 vCPUs (Intel Xeon)."]}